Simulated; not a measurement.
{"formula": "LiFe3O4", "space_group": "P-1", "property": "refractive index and optical absorption", "method": {"name": "r²SCAN+U by independent particles, moved to HSE06's gap, without excitons, local fields, phonons or spin–orbit coupling", "program": "dft", "known_error": "We have no test on magnets, and in our tests on 54 other crystals with direct gaps over 1.2 eV, it missed the refractive index measured below the gap by 3% on average."}, "notes": ["In a magnet one shift for all transitions is crude, and those within an ion's own shell, which colour many such crystals, are missing.", "The onsets share the error of HSE06's gap. In our tests on 44 magnetic insulators of 3d metals, HSE06 missed the measured gap, mostly an edge of absorption, by 0.7 eV on average, and was usually too wide.", "The remaining notes are on the crystal's structure and ground state.", "In our tests on oxides, the gap in r²SCAN with a U missed measured ones by 0.5 eV on average, and was about as often too wide as too narrow.", "r²SCAN+U can choose the wrong magnetic order, or give one to a crystal that really has none.", "With a U, an order of the d orbitals can distort a crystal far more than it really does."], "caution": "Some of these results are doubtful; see the notes after them.", "values": {"refractive_index_at_long_wavelengths": 2.41, "electronic_permittivity": 5.85, "refractive_index_at_589_nm": 2.5, "refractive_index_at_589_nm_by_polarisation": {"at 43° from c": 1.97, "at 43° from a": 2.44, "at 46° from b": 3.06}, "birefringence_at_long_wavelengths": 0.398, "birefringence_at_589_nm": 1.086, "abbe_number": null, "onset_of_direct_absorption_at_1_per_μm_eV": 1.4, "onset_above_band_gap_eV": 0.03, "onset_of_direct_absorption_at_10_per_μm_eV": 1.47, "direct_absorption_at_589_nm_per_μm": 9.6, "efficiency_of_an_ideal_solar_cell_0.5_μm_thick_by_direct_absorption_percent": 32.2}, "structure": {"cell": {"a": 3.033, "b": 5.122, "c": 5.125, "alpha": 107.19, "beta": 90.17, "gamma": 90.27}, "sites": [["Li", "1a", 0, 0, 0], ["Fe", "1e", 0.5, 0.5, 0], ["Fe", "1f", 0.5, 0, 0.5], ["Fe", "1g", 0, 0.5, 0.5], ["O", "2i", 0.0001, 0.262, 0.7768], ["O", "2i", 0.48, 0.7437, 0.7419]], "relaxed_in": "r²SCAN+U (U = 2.5 eV on Fe)", "starting_structure": "a calculated one from the Materials Project"}, "ground_state": {"method": "r²SCAN+U", "program": "dft", "energy_above_hull_meV_per_atom": 27, "magnetic_order": "antiferromagnetic"}, "notes_on_the_results": {"notes": ["Every transition is moved up by 0.40 eV, which makes the least direct gap 1.40 eV, as in HSE06. The band gap in HSE06 is 1.37 eV, and without phonons nothing is absorbed between the two.", "The transition across r²SCAN+U's least direct gap is weak: its Kane energy 2|p|²/m is 0.11 eV, as a mean over polarisations. No transition at that point up to 3.0 eV higher has a mean Kane energy of 1 eV. But absorption is strong just above that gap, so the transition across the least direct gap doesn't describe the edge.", "Some polarisation reaches 1 per μm at 1.40 eV, and at 1.97 eV all of them do, a spread of 0.57 eV. The first polarisation lies at 27° from c and the last at 31° from a, 81° apart.", "Up to 8 eV, the mean ε₂, smoothed by 0.1 eV, has peaks of 4.4 at 1.5 eV, 2.2 at 2.2 eV, 5.6 at 4.5 eV and 4.2 at 7.1 eV.", "Light of 589 nm lies above the direct gap, so the index there is the real part of a complex one, which we haven't tested and which can change fast with the wavelength. The mean index rises by 0.1264 from 656 to 486 nm, for an Abbe number of 11.8, which doesn't count, since the crystal absorbs at or near those wavelengths.", "The mean indices, the absorption, its onsets and the efficiency are from n and k averaged over the three principal polarisations, whose permittivities are the eigenvalues of the complex tensor. The electronic permittivity is the mean of those eigenvalues in the static limit, and so needn't be the mean index squared. At 589 nm the three polarisations have indices of 2.01, 2.44 and 3.05, and coefficients 4πk/λ of 1.8, 3.2 and 24 per μm. The principal polarisations aren't all linear here, so their indices differ from those of linear ones, which give the birefringence. The onsets that are given for single polarisations are for linear ones, which needn't be these. Where the polarisations differ much, a real film or powder can be far from their mean, depending on its grains' size and orientation.", "Sunlight (AM1.5G) offers 34.0 mA/cm² above the band gap of 1.37 eV, of which a film 500 nm thick on a mirror, with no reflection at its front, absorbs 32.5. With only the radiative loss of a perfect absorber with that gap, a film's efficiency would be 32.2%.", "The remaining notes are on the crystal's structure and ground state.", "The crystal's relaxation began in space group P2/m with 8 atoms in the primitive cell, and didn't keep that symmetry.", "The lowest calculated mixture of competing phases rests on the fitted energy of Fe, with which that metal's compounds are usually off by 0.1 eV for each of its atoms, and seldom by over 0.3. Alloys and other metal-rich compounds of Fe are left out in r²SCAN+U, and one of them might lower the mixture.", "In rougher runs, whose k-points may differ, another magnetic order lies only 1.5 meV per Fe above the one that is given, and has a gap in r²SCAN+U that is about 0.4 eV narrower."]}, "run_times": {"this_property": ["HSE06 single point with band energies, 2 runs (16 atoms, 48 k-points, bands at 4 k-points, spin-polarised): 43 to 49 s each on 16 vCPUs (Intel Xeon).", "PBEsol+U single point, 2 runs (16 atoms, 3×3×3 k-mesh, spin-polarised): 10 to 13 s each on 4 vCPUs (Intel Xeon).", "PBEsol+U search for the lowest filling of the orbitals (16 atoms, 3×3×3 k-mesh, spin-polarised, light settings): 17 s on 4 vCPUs (Intel Xeon).", "r²SCAN+U single point with independent-particle optics (16 atoms, 294 k-points, 144 bands, k·p interpolation between the k-points, spin-polarised): 80 s on 16 vCPUs (AMD EPYC).", "r²SCAN+U single point with independent-particle optics (16 atoms, 294 k-points, 1 k-point for the optics, 50 empty bands, spin-polarised): 1.7 min on 16 vCPUs (Intel Xeon).", "Together these used 76 vCPU-minutes."]}}